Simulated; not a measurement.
{"formula": "PdAg4", "space_group": "C2/m", "property": "plasma frequency and Fermi velocity", "method": {"name": "r²SCAN", "program": "The DFT code and BoltzTraP2 26.3.1", "known_error": "In our tests on 28 metals, its plasma frequencies missed the measured ones by 13% in the median and were mostly too high, most of all in the magnets Fe and FeSn, at 1.7 and 2.6 times the measured."}, "notes": ["BoltzTraP2 interpolated the bands from 1791 irreducible k-points. The sums over the Fermi surface are at 300 K, without spin–orbit coupling. The plasma frequency is Drude's, unscreened. All electrons are taken to have one mean free path λ, which isn't calculated. Correlations that make electrons heavier are left out."], "caution": "The crystal's structure or ground state is in some doubt; see the notes after the results.", "values": {"plasma_frequency_eV": 7.66, "rms_fermi_velocity_1e5_m_per_s": 12.1, "resistivity_times_mean_free_path_1e-16_ohm_m2": 10.3, "lowest_plasma_frequency_eV": 7.55, "highest_plasma_frequency_eV": 7.82, "resistivity_times_mean_free_path_along_best_axis_1e-16_ohm_m2": 9.85, "resistivity_times_mean_free_path_along_worst_axis_1e-16_ohm_m2": 10.6}, "structure": {"cell": {"a": 7.704, "b": 4.701, "c": 5.144, "beta": 115.22}, "sites": [["Pd", "2a", 0, 0, 0], ["Ag", "4i", 0.1996, 0, 0.6002], ["Ag", "4i", 0.3988, 0, 0.1968]], "relaxed_in": "r²SCAN", "starting_structure": "a calculated one from the Alexandria database"}, "ground_state": {"method": "r²SCAN", "program": "dft", "energy_above_hull_meV_per_atom": 36, "magnetic_order": "none"}, "notes_on_the_results": {"notes": ["The plasma frequency is 7.82 eV at 6° from the normal to the ab plane, 7.60 along b and 7.55 at 6° from a, with a root mean square of 7.66. On their own k-mesh, these sums have 0.26 states per eV and atom at the Fermi level.", "The resistivity times λ is 9.85 × 10⁻¹⁶ Ω m² at 7° from the normal to the ab plane, 10.4 along b and 10.6 at 7° from a, with a harmonic mean of 10.3.", "The remaining notes are on the crystal's structure and ground state.", "Another structure of this formula, one built by analogy in space group P4_2/m, lies 32 meV per atom below the crystal."]}, "run_times": {"this_property": ["r²SCAN single point with band energies, 3 runs (5 atoms, 567 k-points): from 21 s (bands at 251 k-points) to 25 s (bands at 320 k-points) on 4 vCPUs (AMD EPYC), summing to 69 s.", "r²SCAN single point with band energies, 3 runs (5 atoms, 567 k-points): from 9 s (bands at 895 k-points) to 11 s (bands at 688 k-points) on 16 vCPUs (AMD EPYC), summing to 30 s.", "BoltzTraP2, band interpolation and Boltzmann transport, 3 runs (5 atoms, 3 bands): from 7 s (251 irreducible k-points) to 21 s (1,791 irreducible k-points) on 4 vCPUs (AMD EPYC), summing to 38 s.", "Together these used 15 vCPU-minutes."]}}